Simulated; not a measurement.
{"material": "amorphous SrTiO₃", "defect": "Zr in place of Ti", "method": "These results are calculated by density functional theory, in the hybrid HSE06 unless a key names another functional. The film is modelled by 6 periodic cells, with no surface, which were chosen from 8 for a low energy and a wide gap. First the learned potential PET-MAD-S 1.6 quenched them from the melt at about 60 K/ps, with springs to keep hot anions from pairing. r²SCAN then aged each by keeping whichever of over 100 local disturbances lowered it, and r²SCAN+rVV10 relaxed it to zero stress. Plain r²SCAN then relaxed its atoms once more. Each site is a random Ti atom of a cell. The film only relaxes about the defect, and isn't melted or annealed with it, so an impurity that was there during growth may be bonded otherwise. Our plane-wave PAW DFT code relaxed each charge at fixed volume and spin, first in r²SCAN (500 eV) from distorted starts and from the neighbouring charges' structures, and then in HSE06 (450 eV) from the best of those, at Γ. Spin–orbit coupling and zero-point motion are left out. Charged cells have Kumagai and Oba's correction, and vertical levels that of Gake et al., both in our own code, with the film's dielectric constants from perturbation theory in r²SCAN, at Γ in one to three of its cells.", "known_error": "In our tests, mostly on vacancies, H and main-group guests in oxides and nitrides, a site's thermodynamic level in HSE06 moved by 0.05 eV in VASP at the same structures (root mean square), by 0.2 in a cell four times as large, and by 0.2 with 60% more starts, which moved a mean of six sites by 0.1. Most hardly moved, and a few by 1 eV or more. Those starts moved HSE06's vertical levels by 0.4 eV, and formation energies in both HSE06 and r²SCAN by 0.2, apart from two sites in Si₃N₄. Where we compared them, HSE06's gaps of such cells lay from about 1.5 eV under measured ones (SiO₂ and AlN) to about 1 over (Nb₂O₅), so whether a level near an edge is in a real film's gap isn't settled.", "check_against_measurements": "In HSE06, eleven vertical levels in amorphous oxides were 0.9 eV from measured absorption, photoemission and detrapping energies (root mean square), which misses our bar of 0.6, though an absorption also has the attraction that these leave out. The error in a change was 1.2 eV, against 2.1 for predicting none. HSE06's thermodynamic levels in two silicate glasses failed against redox potentials in melts: under 80% of pairs were in order, and changes were worse than predicting none. A melt compensates each charge and these cells don't, and the errors follow the defect's charge, by about 1 eV for each unit.", "definitions": "A level is the Fermi level at which two relaxed charges are equal in energy, whatever barrier lies between them. A vertical level keeps the atoms of its first charge, and has no attraction between electron and hole. Each method's edges are its own highest filled and lowest empty levels of the same cell with nothing added. They can be tail states, and they and the film's own traps can lie on the miscoordinated atoms that a fast quench leaves. U is the level at which a charge gains an electron less that at which it loses one. It is given only at sites where every carrier is on or beside the defect, and the spin on the Zr changes in both steps with no bond between anions made or broken, so its mean needn't be the difference of the mean levels. A carrier counts as spread if under about half of it lies in a sphere of 15 atoms' volume. So small a cell can't hold a shallow, hydrogen-like state. A state with no unpaired electron is spin-restricted. Each method has its own state of each charge, which is the lowest that it found, except that one with a spread carrier has to be 0.7 eV lower to count, and one with a carrier trapped elsewhere 0.5 eV. Charges that weren't tried can be lower, as the film itself can trap further carriers. A bond is any contact within 0.45 Å of the covalent radii's sum that no third atom bridges at over 80°. Formation energies have the Fermi level at the method's own valence edge, and exchange atoms with ω-Zr and ω-Ti. They leave out what the glass itself gained, where undoing the defect shows a gain. If the Zr held all the change, its formal valence would be the charge plus 4. An atom's spin or share is that in its Voronoi cell.", "charges_tried": ["+1", "0", "−1"], "site": "4 of 6", "place_angstrom": [0.86, 10.81, 8.22], "bonds_of_the_Ti_that_was_there_in_r2scan": "O at 1.79, O at 1.91, O at 1.94, O at 1.96, O at 1.97 Å", "the_host_cells_atoms_by_number_of_bonds_in_r2scan": {"O": {"2": 1, "3": 5, "4": 33, "5": 22, "6": 2}, "Sr": {"6": 5, "7": 6, "8": 7, "9": 2, "11": 1}, "Ti": {"5": 8, "6": 13}}, "structure_before_relaxing_made_from_the_r2scan_host": {"lattice_angstrom": [[11.623, 0.086, 0.203], [0.08, 11.155, -0.234], [0.199, -0.234, 11.164]], "positions_angstrom": {"O1": [11.11, 8.14, 3.81], "O2": [3.4, 0.65, 3.55], "O3": [3.21, 3.46, 8.65], "O4": [3.97, 2.57, 1.75], "O5": [3.68, 6.94, 3.27], "O6": [11.49, 10.85, 5.06], "O7": [1.55, 6.43, 5.13], "O8": [6.95, 2.61, 6.33], "O9": [7.47, 6.14, 0.04], "O10": [7.49, 2.05, 10.64], "O11": [10.13, 10.28, 2.56], "O12": [7.24, 10.14, 2.81], "O13": [3.81, 10.5, 0.5], "O14": [6.5, 9.75, 10.36], "O15": [1.1, 6.54, 2.18], "O16": [7.29, 4.49, 8.95], "O17": [10.37, 5.46, 4.07], "O18": [10.84, 2.61, 5.48], "O19": [9.62, 5.87, 9.47], "O20": [6.92, 5.01, 4.86], "O21": [10.44, 7.16, 7.26], "O22": [8.85, 0.82, 4.83], "O23": [1.67, 3.46, 6.58], "O24": [8.97, 4.5, 6.59], "O25": [1.11, 10.82, 2.01], "O26": [4.11, 9.79, 8.97], "O27": [4.5, 1.27, 10.24], "O28": [3.69, 7.41, 7.59], "O29": [6.47, 0.23, 7.85], "O30": [5.44, 8.29, 1.17], "O31": [1.37, 2.44, 2.83], "O32": [5.07, 9.1, 5.41], "O33": [5.28, 3.84, 10.75], "O34": [1.53, -1.08, 10.09], "O35": [9.07, 6.86, 1.97], "O36": [2.56, 4.17, 11.43], "O37": [2.23, 0.94, 8.79], "O38": [6.06, 7.23, 9.67], "O39": [6.73, 4.07, 1.74], "O40": [2.04, 1.56, 0.28], "O41": [11.88, 12.34, 7.32], "O42": [1.95, 9.81, 7.21], "O43": [1.0, 7.49, 8.68], "O44": [10.41, 7.88, -0.2], "O45": [7.34, 1.69, 2.69], "O46": [6.11, 0.27, 5.12], "O47": [1.86, 9.1, 3.93], "O48": [3.98, 2.0, 6.27], "O49": [5.12, 4.59, 7.12], "O50": [0.36, 3.55, 9.21], "O51": [10.92, 9.75, 8.68], "O52": [8.57, 8.22, 9.12], "O53": [8.54, 11.24, 0.61], "O54": [9.89, 2.08, 2.1], "O55": [6.88, 7.75, 4.09], "O56": [3.34, 7.62, 10.31], "O57": [10.95, 5.43, 1.13], "O58": [10.36, 1.29, 10.52], "O59": [9.04, 1.12, 7.44], "O60": [7.16, 6.52, 7.28], "O61": [9.22, 3.81, 11.27], "O62": [7.91, 9.56, 5.97], "O63": [3.8, 4.24, 4.76], "Sr64": [2.61, 4.55, 2.73], "Sr65": [7.93, 8.8, 0.78], "Sr66": [4.36, 5.59, 9.25], "Sr67": [5.87, 0.79, 0.88], "Sr68": [6.24, 6.29, 2.4], "Sr69": [6.28, 8.84, 7.84], "Sr70": [0.44, 8.44, 6.09], "Sr71": [8.75, 7.08, 5.44], "Sr72": [4.78, 6.62, 5.5], "Sr73": [5.73, 2.47, 8.61], "Sr74": [0.3, 2.85, 11.68], "Sr75": [4.07, -0.26, 6.91], "Sr76": [9.58, 3.28, 8.81], "Sr77": [4.07, 9.48, 2.87], "Sr78": [11.09, 10.5, 0.31], "Sr79": [11.42, 5.0, 6.3], "Sr80": [5.34, 2.36, 4.06], "Sr81": [8.9, 3.42, 4.0], "Sr82": [13.21, 1.59, 5.3], "Sr83": [8.6, 10.82, 9.1], "Sr84": [1.09, 6.52, -0.32], "Ti85": [5.09, 8.64, 10.75], "Ti86": [7.66, 6.33, 9.13], "Ti87": [6.98, 4.16, 0.04], "Ti88": [10.41, 7.78, 8.99], "Ti89": [8.44, 0.3, 2.99], "Ti90": [7.17, 4.59, 6.58], "Ti91": [10.32, 1.08, 6.12], "Ti92": [1.6, 2.68, 8.3], "Ti93": [11.67, 9.97, 3.46], "Ti94": [2.65, 8.35, 8.69], "Ti95": [6.72, 9.48, 4.64], "Ti96": [7.35, 0.8, 6.34], "Ti97": [3.55, 3.05, 0.04], "Ti98": [3.61, 3.7, 6.47], "Ti99": [8.92, 1.93, 0.59], "Ti100": [10.75, 6.55, 2.76], "Ti101": [1.93, 7.31, 3.64], "Ti102": [9.43, 5.97, 0.23], "Ti103": [2.33, 1.12, 2.14], "Ti104": [3.28, 11.07, 10.12], "Zr105": [0.86, 10.81, 8.22]}}, "gap_in_hse06_ev": 4.8, "gap_in_r2scan_ev": 3.43, "levels": [{"charges": "+1/0", "above_valence_edge_in_hse06_ev": 1.11, "below_conduction_edge_in_hse06_ev": 3.69, "above_valence_edge_in_r2scan_ev": 0.47, "notes_on_hse06": ["Here a carrier lies mainly on the film's atoms beyond the defect's first neighbours at charge +1, in a trap that the film has anyway or that the defect made."]}, {"charges": "0/−1", "above_valence_edge_in_hse06_ev": 4.04, "below_conduction_edge_in_hse06_ev": 0.76, "above_valence_edge_in_r2scan_ev": 3.32, "notes_on_hse06": ["Here a carrier lies mainly on the film's atoms beyond the defect's first neighbours at charge −1, in a trap that the film has anyway or that the defect made."]}], "states_in_hse06": [{"charge": "+1", "unpaired_electrons": 1, "carriers": "some trapped elsewhere in the film", "lowest_of_the_charges_tried_at_fermi_levels": "below 1.11 eV", "formation_energy_in_r2scan_ev": -0.96, "correction_included_in_hse06_ev": 0.18, "bonds_of_the_added_Zr": "O at 1.96, O at 2.04, O at 2.05, O at 2.09, O at 2.10, O at 2.62 Å", "atoms_with_most_spin": [{"atom": "O45", "spin": 0.74, "from_the_added_atom_angstrom": 7.2, "bonds": "Ti at 1.97, Sr at 2.45, Sr at 2.48, Sr at 2.80 Å"}, {"atom": "O12", "spin": 0.23, "from_the_added_atom_angstrom": 7.3, "bonds": "Ti at 1.88, Ti at 2.08, Sr at 2.47, Sr at 2.80 Å"}], "other_minima": [{"uncorrected_energy_over_this_in_hse06_ev": 0.74, "unpaired_electrons": 1, "carriers": "on or beside the defect"}, {"uncorrected_energy_over_this_in_hse06_ev": 0.77, "unpaired_electrons": 1, "carriers": "on or beside the defect"}], "unpaired_electrons_tried_in_either_method": [1], "starts": {"HSE06": 4, "r²SCAN": 9}, "largest_force_ev_per_angstrom": 0.04, "relaxed_positions_of_atoms_that_moved_over_0.15_angstrom": {"O1": [11.24, 8.14, 3.71], "O3": [3.21, 3.61, 8.6], "O4": [4.03, 2.6, 1.91], "O12": [7.24, 10.56, 2.75], "O20": [6.85, 5.22, 4.86], "O28": [3.77, 7.61, 7.58], "O32": [5.21, 8.97, 5.2], "O33": [5.4, 3.81, 10.87], "O34": [1.6, -1.08, 10.22], "O35": [9.19, 6.87, 1.85], "O37": [2.08, 1.2, 9.06], "O39": [7.01, 4.05, 1.82], "O40": [2.16, 1.55, 0.45], "O41": [11.8, 12.59, 7.3], "O42": [1.94, 9.98, 7.29], "O44": [10.5, 7.73, -0.28], "O45": [7.16, 1.66, 2.76], "O50": [0.39, 3.76, 9.27], "O51": [10.8, 9.66, 8.83], "O54": [9.68, 2.01, 2.12], "O55": [7.28, 8.07, 3.61], "O58": [10.6, 1.17, 10.46], "O61": [9.31, 3.73, 11.17], "Sr65": [7.87, 8.81, 1.12], "Sr70": [0.64, 8.4, 6.19], "Sr72": [4.52, 6.58, 5.54], "Sr75": [4.11, -0.37, 6.77], "Sr78": [11.11, 10.17, 0.34], "Sr80": [5.2, 2.28, 4.15], "Sr81": [8.81, 3.56, 4.0], "Sr83": [8.53, 10.69, 9.04], "Sr84": [1.15, 6.38, -0.45], "Ti89": [8.71, 0.46, 2.94], "Ti92": [1.58, 2.85, 8.36], "Ti95": [6.82, 9.58, 4.53], "Ti97": [3.66, 3.03, 0.21], "Ti99": [9.04, 1.86, 0.38], "Zr105": [0.68, 11.0, 8.38]}}, {"charge": "0", "unpaired_electrons": 0, "lowest_of_the_charges_tried_at_fermi_levels": "above 1.11 eV and below 4.04 eV", "formation_energy_in_r2scan_ev": -0.49, "bonds_of_the_added_Zr": "O at 1.97, O at 2.04, O at 2.07, O at 2.08, O at 2.09, O at 2.62 Å", "unpaired_electrons_tried_in_either_method": [0], "starts": {"HSE06": 1, "r²SCAN": 8}, "largest_force_ev_per_angstrom": 0.022, "relaxed_positions_of_atoms_that_moved_over_0.15_angstrom": {"O3": [3.21, 3.6, 8.57], "O4": [4.07, 2.66, 1.88], "O34": [1.55, -1.02, 10.25], "O37": [2.13, 1.16, 9.0], "O39": [6.97, 4.11, 1.74], "O40": [2.15, 1.58, 0.44], "O41": [11.84, 12.62, 7.32], "O42": [1.92, 9.93, 7.32], "O50": [0.4, 3.72, 9.25], "O51": [10.77, 9.67, 8.81], "O58": [10.54, 1.14, 10.45], "O61": [9.3, 3.77, 11.14], "Sr70": [0.61, 8.39, 6.18], "Sr78": [11.08, 10.27, 0.4], "Sr81": [8.84, 3.48, 3.85], "Ti97": [3.66, 3.07, 0.2], "Ti99": [9.04, 1.87, 0.47], "Zr105": [0.66, 11.0, 8.39]}}, {"charge": "−1", "unpaired_electrons": 1, "carriers": "some trapped elsewhere in the film", "lowest_of_the_charges_tried_at_fermi_levels": "above 4.04 eV", "formation_energy_in_r2scan_ev": 2.83, "correction_included_in_hse06_ev": 0.0, "bonds_of_the_added_Zr": "O at 1.97, O at 2.04, O at 2.07, O at 2.08, O at 2.09, O at 2.59 Å", "atoms_with_most_spin": [{"atom": "Ti102", "spin": 0.8, "from_the_added_atom_angstrom": 6.6, "bonds": "O at 1.93, O at 1.96, O at 2.06, O at 2.10, O at 2.10, O at 2.22 Å"}], "other_minima": [{"uncorrected_energy_over_this_in_hse06_ev": 0.21, "unpaired_electrons": 1}], "unpaired_electrons_tried_in_either_method": [1], "starts": {"HSE06": 2, "r²SCAN": 7}, "largest_force_ev_per_angstrom": 0.053, "relaxed_positions_of_atoms_that_moved_over_0.15_angstrom": {"O3": [3.2, 3.61, 8.57], "O4": [4.07, 2.69, 1.9], "O15": [1.12, 6.7, 2.1], "O28": [3.75, 7.55, 7.58], "O34": [1.55, -1.02, 10.25], "O37": [2.12, 1.17, 9.02], "O39": [6.99, 4.09, 1.76], "O40": [2.14, 1.59, 0.45], "O41": [11.84, 12.64, 7.34], "O42": [1.93, 9.94, 7.32], "O50": [0.39, 3.72, 9.26], "O51": [10.77, 9.68, 8.74], "O58": [10.55, 1.11, 10.44], "O61": [9.29, 3.66, 11.15], "Sr70": [0.6, 8.38, 6.2], "Sr78": [11.09, 10.31, 0.42], "Sr81": [8.86, 3.47, 3.85], "Ti92": [1.57, 2.83, 8.32], "Ti97": [3.66, 3.08, 0.21], "Ti99": [9.05, 1.88, 0.44], "Zr105": [0.65, 11.01, 8.39]}}]}